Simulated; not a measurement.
{"capacitor": "A film of wurtzite Al₀.₇₅Sc₀.₂₅N (0001), 8 cation planes thick, at the polar bulk's lattice, between Si-ended CoSi₂(111) electrodes", "model": "It's a periodic stack at 0 K, which starts as one domain with abrupt, coherent interfaces, though the search may move their outermost anions. One slab of the electrode joins the film's top to the next image's bottom, which shorts the capacitor. The cell's area is 35.9 Å², each plane has 4 of the film's cations, and the electrodes are strained onto it. The alloy is one ordered arrangement, with the same composition in every layer, and its rarer cations in zigzag chains of neighbours across the film, so its gap can differ from a random alloy's. Unless a change is named, the film starts stoichiometric, in whole bilayers. Polarisation is counted from the flat, layered form's, so it points to the metal-polar face.", "method": "Plane-wave PAW DFT in VASP 6.6.1 at 520 eV, with 4 irreducible k-points, Gaussian smearing of 0.15 eV and no spin. For each face the learned potential PET-MAD proposed structures, from a basin-hopping search of the registry and the outermost atoms' places, at one orientation of the electrode. Where it found several low ones, they were ranked by three DFT steps each, in a film of 6 cation planes whose middle was held as in the bulk. The whole stack's atoms and its third cell vector were then relaxed in r²SCAN+rVV10, with PET-MAD proposing the steps. Every other method is a single point on that structure. A barrier is the distance from the Fermi level to the film's band edge, extrapolated to its outermost cations along the straight line of the electrostatic potential at its middle's atoms, whose slope is the field. In a polar (001) fluorite that line is fitted with a tail from each face, which falls to 31% a plane, so its field is the one that the middle would have without the faces' distortions. r²SCAN+rVV10's edges are those of a crystal that repeats the film's middle, on a Γ-centred mesh and without spin–orbit coupling. Each other method's edges are those, moved by its difference from r²SCAN+rVV10 in the bulk. r²SCAN+rVV10, PBEsol, LDA and RPBE, whose gaps are too small, are each self-consistent in the whole stack. The values with HSE06's edges keep r²SCAN+rVV10's potential and Fermi level in the stack. The polarisation is the Berry phase of the crystal that repeats the middle, and the displacement field adds the electrons' response to the film's field, by PBEsol's optical permittivity. A layer's offset is null where it lacks a fifth or more of the bulk's anions. A contact is a pair within 1.2 times the sum of its covalent radii, and isn't a bond where anions lie between two metals.", "known_errors": "These ideal interfaces miss our marks against measured ones, which are rough, oxidised and full of defects. Our 52 barriers with HSE06's edges are a mean of 0.6 eV (28%) off, counting three that we couldn't calculate as wholly wrong, and their changes between electrodes 0.47 eV (94%), with 71% of signs right. In GaN the Fermi level always came out too near the valence band, by up to 1.2 eV. In our own tests, HSE06 in the whole stack differed from its edges alone by a mean of 0.15 eV, and by up to 0.7 (25%). An electrode twice as thick moved two stacks' barriers by up to 0.07 eV (3%), and Quantum ESPRESSO matched VASP's PBEsol barriers to a mean of 0.01 eV (under 1%). The barriers' changes on switching also miss our mark. Eight are a mean of 0.7 eV (130%) from measured ones, which is worse than guessing no change. SrRuO₃'s screening length on BaTiO₃ is 2.1 and 3.4 times two measured ones. An electrode twice as thick moved two stacks' changes by 0.05 eV (14 and 10%). Faces of nearly the same energy can have very different barriers, and the search can miss a lower one. Between HfO₂, Hf₀.₅Zr₀.₅O₂ and ZrO₂ on one electrode, beyond the usual shift between those films, 30% of the barriers differed by over 0.25 eV (14% of their mean), and the worst by 2.5 eV, which can reverse the change on switching. So such a difference may come from the face that was found, and not from the film or electrode.", "numerical_checks": "The relaxation took 4 DFT points, and left a largest force of 0.021 eV/Å. A single point with spin ended with no moment over 0.05 µB. A finer k-mesh moves PBEsol's barriers by up to 0.034 eV (0.9% of its gap), and the voltage across the film from 0.421 to 0.400 V (by 5%).", "the_film's_bulk": {"lattice": "stress-free", "atoms_in_its_cell": 16, "that_cell's_r²SCAN+rVV10_edges_A": [6.427, 6.459, 4.997], "angles_deg": [90.0, 90.0, 120.2], "gaps_eV": {"r²SCAN+rVV10": 4.12, "PBEsol": 3.58, "LDA": 3.53, "RPBE": 3.74, "TASK": 4.78, "HSE06": 5.05}, "the_polar_phase's_r²SCAN+rVV10_polarisation_across_the_film_uC_per_cm2": 117.3, "its_PBEsol_optical_permittivity": 5.38}, "the_electrodes": {"crystal": "fluorite-type CoSi₂", "face": "Si-ended CoSi₂(111)", "r²SCAN+rVV10_bulk_a_b_c_A": [5.307, 5.307, 5.307], "principal_strains_to_fit_the_film_percent": [-0.6, -1.3], "atomic_planes": 9, "atoms_in_its_first_plane": {"Si": 3}}, "on_switching": {"about": "The downward state is the upward one inverted. Each polarity has its own lowest interfaces, so these include any change in their bonding or registry, which a real electrode may not follow. The effective screening length is ε₀ times the barrier's change over the displacement field's, and is negative where that bonding outweighs the imperfect screening.", "either_electrode": {"electron_barrier_with_the_polarisation_pointing_away_less_towards_it_eV": {"r²SCAN+rVV10": -0.48, "PBEsol": -0.42, "LDA": -0.41, "RPBE": -0.45, "the_methods_agree_in_sign": "yes", "PBEsol_on_a_finer_k-mesh": -0.4}, "r²SCAN+rVV10_effective_screening_length_A": -0.018}}, "polarised_upwards": {"outcome": "It stays polar, with 101% of the bulk's polarisation across its middle.", "between_the_outermost_cation_planes_A": 17.58, "barriers_at_the_bottom_and_top_eV": {"HSE06's edges on r²SCAN+rVV10's line-up": {"for_electrons": [1.77, 2.25], "for_holes": [3.29, 2.81]}, "r²SCAN+rVV10": {"for_electrons": [1.44, 1.92], "for_holes": [2.7, 2.22]}, "PBEsol": {"for_electrons": [1.16, 1.58], "for_holes": [2.44, 2.02]}, "LDA": {"for_electrons": [1.1, 1.51], "for_holes": [2.45, 2.04]}, "RPBE": {"for_electrons": [1.27, 1.72], "for_holes": [2.48, 2.03]}, "PBEsol_on_a_finer_k-mesh": {"for_electrons": [1.14, 1.54], "for_holes": [2.45, 2.05]}}, "upward_field_in_the_film_MV_per_cm": {"r²SCAN+rVV10": 2.7, "PBEsol": 2.4, "LDA": 2.3, "RPBE": 2.6}, "r²SCAN+rVV10_in_the_middle": {"upward_polarisation_of_its_structure_at_no_field_uC_per_cm2": 118.5, "upward_displacement_field_uC_per_cm2": 119.8, "strain_across_the_film_percent": 0.2}, "r²SCAN+rVV10_cation_planes_from_the_bottom": {"height_A": [0.0, 2.5, 5.01, 7.51, 10.02, 12.51, 15.02, 17.58], "cations'_offset_above_their_layer's_anions_A": [0.53, 0.56, 0.56, 0.56, 0.56, 0.55, 0.56, 0.61], "that_offset_in_the_bulk_A": [0.55, 0.55, 0.55, 0.55, 0.55, 0.55, 0.55, 0.55], "states_at_the_Fermi_level_per_eV_and_cation": [0.0035, 0.0003, 3.5e-05, 9.8e-06, 6.6e-05, 0.00045, 0.0032, 0.023], "cations'_mean_Bader_charge_e": [2.26, 2.26, 2.27, 2.27, 2.26, 2.26, 2.27, 2.19]}, "r²SCAN+rVV10_interfaces": {"bottom": {"outermost_cations_to_the_electrode's_first_plane_A": 2.33, "that_plane's_buckling_A": 0.04, "outermost_non-metals'_heights_beyond_those_cations_A": {"N": [0.29, 0.56, 0.62, 0.65]}, "contacts_from_the_film_to_the_electrode": [{"pair": "N–Si", "per_nm2": 8.4, "shortest_and_mean_A": [1.79, 1.83]}, {"pair": "N–Co", "per_nm2": 2.8, "shortest_and_mean_A": [2.11, 2.11]}, {"pair": "Al–Si", "per_nm2": 5.6, "shortest_and_mean_A": [2.71, 2.73]}, {"pair": "Sc–Si", "per_nm2": 2.8, "shortest_and_mean_A": [2.72, 2.72]}, {"pair": "Sc–Co", "per_nm2": 2.8, "shortest_and_mean_A": [2.98, 2.98]}], "Bader_charge_of_the_electrode's_nearer_half_e_per_nm2": 5.43, "outermost_non-metals'_mean_Bader_charges_e": {"N": -2.22}, "search": "PET-MAD relaxed 192 structures, and DFT tried 4. In J/m² over the chosen one they had 0.00, 0.18, 0.31, 0.38 in r²SCAN+rVV10, roughly, and 0.00, 0.05, 0.15, 0.18 on PET-MAD."}, "top": {"outermost_cations_to_the_electrode's_first_plane_A": 2.27, "that_plane's_buckling_A": 0.04, "outermost_non-metals'_heights_beyond_those_cations_A": {"N": [-0.66, -0.65, -0.64, -0.49]}, "contacts_from_the_film_to_the_electrode": [{"pair": "Al–Si", "per_nm2": 8.4, "shortest_and_mean_A": [2.55, 2.6]}, {"pair": "Sc–Si", "per_nm2": 8.4, "shortest_and_mean_A": [2.91, 2.95]}, {"pair": "Al–Co", "per_nm2": 2.8, "shortest_and_mean_A": [2.96, 2.96]}, {"pair": "Sc–Co", "per_nm2": 8.4, "shortest_and_mean_A": [3.21, 3.27]}], "Bader_charge_of_the_electrode's_nearer_half_e_per_nm2": -5.13, "outermost_non-metals'_mean_Bader_charges_e": {"N": -2.26}, "search": "PET-MAD relaxed 192 structures, and DFT tried 4. In J/m² over the chosen one they had 0.00, 0.01, 0.16, 0.11 in r²SCAN+rVV10, roughly, and 0.00, 0.02, 0.17, 0.23 on PET-MAD."}}, "r²SCAN+rVV10_structure": {"formula": "Sc8N32Al24Si18Co9", "cell_A": [[6.427, 0.0, 0.0], [-3.246, 5.584, 0.0], [2.61, 0.669, 29.473]], "only_these_atoms_are_printed": "those from 0.7 Å inside the outermost cations' planes to 3.7 Å outside", "atoms_x_y_z_A": "Si -0.46 0.99 -3.59; Si -0.68 4.86 -3.57; Co -1.64 2.89 -3.44; Co 1.55 4.72 -3.40; Co 1.52 0.98 -2.39; Si 3.92 1.09 -2.35; Si 3.56 4.39 -2.34; Si 0.36 3.08 -2.31; N 4.50 1.07 -0.65; N 3.27 3.78 -0.62; N 0.05 3.61 -0.56; N 1.69 1.00 -0.29; Sc 6.31 0.17 -0.04; Al -1.65 2.83 -0.02; Al -0.07 5.52 0.03; Al 1.72 2.83 0.03; N 0.09 5.58 16.92; N 1.61 2.89 16.93; N -1.58 2.81 16.94; N 3.17 5.53 17.09; Al 0.01 3.78 17.43; Al 4.87 0.95 17.50; Al 3.21 3.68 17.53; Sc 1.68 0.97 17.86; Si 3.85 1.08 19.84; Si 0.57 2.93 19.85; Si -2.64 4.75 19.88; Co -0.49 4.80 20.32; Co 2.71 2.91 20.35; Co -0.42 1.04 20.38; Si -1.53 2.91 21.15; Si 1.65 4.79 21.21; Si 1.71 1.06 21.24"}}, "notes_on_the_results": {"doubts": ["In this stack, the bottom electrode's plane 3, counted from the film, slid over the next by 0.6 Å, out of its crystal's stacking.", "In this stack, the bottom electrode's plane 2, counted from the film, rearranged, with atoms 0.5 Å (rms) from its crystal's sites."]}, "run_times": ["r²SCAN+rVV10 relaxation of the film's bulk crystal in VASP (16 atoms): 2,029 s on 32 vCPUs (AMD EPYC).", "r²SCAN+rVV10, PBEsol, LDA, RPBE, TASK band edges of the film's bulk crystal in VASP (16 atoms): 119 s on 32 vCPUs (AMD EPYC).", "HSE06 band edges of the film's bulk crystal in VASP (16 atoms): 1,373 s on 32 vCPUs (AMD EPYC).", "r²SCAN+rVV10 Berry phases and PBEsol optical permittivity of the film's bulk crystal in VASP (16 atoms): 1,141 s on 32 vCPUs (AMD EPYC).", "r²SCAN+rVV10 relaxation of an electrode's bulk crystal in VASP (12 atoms): 708 s on 16 vCPUs (AMD EPYC).", "search for an interface's structure with the learned potential PET-MAD, 2 runs (59 atoms): 281 to 323 s each on 32 vCPUs (Intel Xeon).", "first relaxation of a capacitor with the learned potential PET-MAD, 8 runs (75 to 91 atoms): 13 to 19 s each on 8 vCPUs (AMD EPYC, Intel Xeon).", "r²SCAN+rVV10 relaxation of a capacitor in VASP, with steps from PET-MAD, 8 runs (75 to 91 atoms): 727 to 1,335 s each on 32 vCPUs (AMD EPYC, Intel Xeon).", "r²SCAN+rVV10 single point of a capacitor in VASP, with Bader charges by critic2 (91 atoms): 447 s on 32 vCPUs (AMD EPYC).", "PBEsol, LDA, RPBE single points of a capacitor in VASP (91 atoms): 450 s on 32 vCPUs (AMD EPYC).", "PBEsol single point of a capacitor in VASP (91 atoms): 418 s on 32 vCPUs (AMD EPYC).", "r²SCAN+rVV10 single point of a capacitor with spin in VASP (91 atoms): 799 s on 32 vCPUs (AMD EPYC).", "single points of a capacitor in VASP, with no result: 471 s on 32 vCPUs (AMD EPYC).", "r²SCAN+rVV10 band edges and Berry phase of a crystal that repeats the film's middle in VASP (16 atoms): 141 s on 32 vCPUs (AMD EPYC)."]}